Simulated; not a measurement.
{"formula": "ZrTi", "space_group": "Amm2", "property": "Bader charges", "method": {"name": "r²SCAN, with Bader's analysis of the density", "program": "our DFT code", "known_error": "In our tests on over 100 crystals, our DFT code's and VASP's mean charges of an element differed by 0.01 e in the median, and by about 0.3 e at most, in perchlorates, where our DFT code's match a calculation with all the electrons."}, "notes": ["Sites are numbered by element in the order of the structure's list, and are given only where an element's atoms differ by 0.05 e or more.", "A Bader charge is not an oxidation state: in a salt it's usually smaller, and in an alloy it also counts how the atoms share the space.", "Our own script averages the atoms' charges, and gives any maximum of the density on a bond between two like atoms of a non-metal or metalloid to those atoms.", "Electrons between the atoms, as in an electride, count as an atom's unless the density has a maximum there."], "structure": {"cell": {"a": 4.81, "b": 15.959, "c": 5.312}, "sites": [["Zr", "2a", 0, 0, 0], ["Zr", "4d", 0, 0.1936, 0.0351], ["Zr", "4e", 0.5, 0.1883, 0.6546], ["Ti", "2b", 0.5, 0, 0.6532], ["Ti", "4d", 0, 0.0911, 0.5006], ["Ti", "4e", 0.5, 0.0937, 0.1825]], "relaxed_in": "r²SCAN", "starting_structure": "a calculated one from the Open Quantum Materials Database"}, "values": {"mean_charges_e": {"Zr": -0.05, "Ti": 0.05}, "charges_of_unlike_sites_e": {"Zr1": 0.2, "Zr2": -0.17, "Zr3": -0.06, "Ti1": 0.22, "Ti2": 0.05, "Ti3": -0.03}, "mean_basin_volumes_Å3": {"Zr": 23.0, "Ti": 17.8}}, "ground_state": {"method": "r²SCAN", "program": "our DFT code", "energy_above_hull_meV_per_atom": 45, "magnetic_order": "none"}, "run_times": {"this_property": ["Our DFT code, r²SCAN single point with Bader charges (10 atoms, 448 k-points): 82 s on 4 vCPUs (AMD EPYC)."]}}